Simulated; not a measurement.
{"formula": "RbKCd2P2", "space_group": "P-3m1", "property": "lattice thermal conductivity", "of": {"temperature_K": 600}, "method": {"name": "the phonons' Boltzmann equation with three-phonon, four-phonon and isotope scattering, and wave-like tunnelling between branches, on forces from r²SCAN+rVV10", "program": "The DFT code, phono3py 4.13 and FourPhonon 1.3, with our own scripts for the force constants", "known_error": "In our tests near 300 K, some in PBEsol, crystals that were too anharmonic for this method or had imaginary modes came out at 0.3 to 4 times the measured value."}, "notes": ["Rb and K are ordered here on sites with like surroundings, over which a real sample may mix them at random. The conductivity is the ordered model's. Scattering by disorder is left out, so the disordered alloy's may be several times lower, above all where it mixes unlike masses.", "Wavevectors q are in the reciprocal axes of the conventional cell."], "caution": "Some of these results are doubtful; see the notes after them.", "structure": {"cell": {"a": 4.393, "c": 10.134}, "sites": [["Rb", "1a", 0, 0, 0], ["K", "1b", 0, 0, 0.5], ["Cd", "2d", "1/3", "2/3", 0.2606], ["P", "2d", "1/3", "2/3", 0.7409]], "relaxed_in": "r²SCAN+rVV10", "starting_structure": "a calculated one from the Alexandria database"}, "values": {"conductivity_W_per_m_K": null}, "ground_state": {"method": "r²SCAN+rVV10", "program": "dft", "energy_above_hull_meV_per_atom": 13, "magnetic_order": "none"}, "notes_on_the_results": {"notes": ["The conductivity isn't settled, since in displacements as large as thermal motion's at 600 K the cubic forces are 31.8% of the harmonic ones, and we trust force constants of the lattice at rest only up to 30%. Its phonons' widths are on average 5.4% of their frequencies. The fitted force constants give no imaginary phonon.", "The solution itself came to 0.92 W/(m K), as a mean over directions. That and the figures below may be far off, and count as no values. In our tests, crystals that were too anharmonic mostly came out at 0.4 to 0.9 times their measured conductivities, but CuI at 4 times. The force constants were fitted to the forces in 124 randomly displaced supercells, with Born charges found by perturbation theory with r²SCAN.", "By direction, the solution came to 1.16 W/(m K) in the plane of a and b, and 0.45 along c.", "The heat capacity is 1.45 MJ/(m³ K). In displacements as large as classical thermal motion's, the cubic forces are 32% of the harmonic ones. The strongest bonds set that figure, which says little of a loosely held atom. Over all the modes, most of which carry little heat, the phonons' widths are on average 5.4% of their frequencies, and would be 2.3% without four-phonon scattering. Four-phonon collisions make 34% of the scattering of those that carry the heat.", "Half of the heat is carried by phonons below 54 cm⁻¹, and nine tenths below 123, in a spectrum that reaches 331 and whose widest gap runs from 173 to 276. Half is carried by free paths of over 5.2 nm, in modes that hold 2.3% of the heat capacity. Half is carried by phonons that are faster than 2.0 km/s, and half by those that live longer than 3.0 ps. These medians follow whichever modes still carry the heat, so more scattering can raise them. Those figures are of the mean over directions. In the worst one, half of the heat is carried by modes that hold 0.82% of the heat capacity, and the carriers' velocities have a median component that way of 1.2 km/s, and their lifetimes a median of 3.3 ps. In the best, those are 1.5%, 1.6 km/s and 2.9 ps.", "By frequency, in steps of 50 cm⁻¹ from zero, the shares of the heat are 47, 38, 9, 0, 0 and 2%, with 3% above 300. By branch, counted from the lowest at each wavevector, the first 6 carry 11, 19, 22, 8, 10 and 5%, and the other 12 together 25%.", "These are the 8 modes with the largest shares of the heat on this mesh of 2,023 wavevectors, each with its number of equivalent wavevectors, its frequency, speed and lifetime, and their joint share: branch 3 at q = (1/17, 0, 0), ×6, 26 cm⁻¹, 4.8 km/s, 14 ps, 5.5%; branch 2 at q = (1/17, 0, 0), ×6, 14 cm⁻¹, 2.6 km/s, 38 ps, 4.4%; branch 3 at q = (0, 1/17, 1/7), ×6, 28 cm⁻¹, 4.4 km/s, 7.7 ps, 2.1%; branch 3 at q = (1/17, 0, 1/7), ×6, 29 cm⁻¹, 4.4 km/s, 6.0 ps, 1.7%; branch 3 at q = (1/17, 1/17, 1/7), ×12, 44 cm⁻¹, 3.9 km/s, 4.5 ps, 1.6%; branch 3 at q = (1/17, 1/17, 0), ×6, 43 cm⁻¹, 4.2 km/s, 5.9 ps, 1.3%; branch 1 at q = (1/17, 0, 0), ×6, 10 cm⁻¹, 2.0 km/s, 18 ps, 1.2%; branch 2 at q = (1/17, 0, 1/7), ×6, 17 cm⁻¹, 2.4 km/s, 15 ps, 1.2%. The modes nearest Γ also stand for the longer waves that the mesh misses, so their shares, and those of the lowest frequencies, depend on the mesh. The four-phonon rates are sampled at random, so the lifetime and share of a mode that is scattered mostly that way can be far off.", "It would be the same with one isotope of each element, and 1% lower by relaxation times, which treat every collision as resisting the flow. Tunnelling between modes gives 14% of it, or 0.13 W/(m K), which is left out of the shares of the heat above. Our own correction for the longest sound waves, which phono3py's mesh samples poorly, gives 8% of the conductivity. In grains of 100 nm, whose walls scatter every phonon, it is 0.82 W/(m K), or 89% as much. That includes 0.13 W/(m K) of tunnelling, which was calculated again with the walls' scattering added to the modes' widths. Of the heat in those grains, tunnelling aside, half is carried below 58 cm⁻¹ and nine tenths below 129, and the lowest three branches carry 47%. With tunnelling, the conductivity within such a grain is 1.02 W/(m K) along a, 1.02 along b and 0.41 along c. Tunnelling isn't calculated again for the mean value with one isotope of each element, but is held at 0.13 W/(m K). No value is given without four-phonon scattering, since it came out over three times as high or unphysical, as can happen where a mode has almost no three-phonon decay on the mesh.", "By the fitted force constants, the lowest optical mode at Γ is 50 cm⁻¹, moving the atoms mostly perpendicular to c, with 81% of its kinetic energy on Cd and 19% on P; and the lowest mode of the waves that double the cell, at A, is 32 cm⁻¹, moving the atoms mostly perpendicular to c, with 52% of its kinetic energy on Cd, 35% on Rb and 13% on P. Under 40 cm⁻¹ the fit can be off by tens of cm⁻¹, and can hide a weak instability. A mode can be low because its atoms are heavy, so these shares needn't show which atom is held most loosely.", "At 600 K its phonons are strongly damped. Heat then also shifts their frequencies, which is left out, and can change the value by a third or more.", "A separate calculation of its harmonic spectrum, by frozen waves, found no imaginary mode at its own wavevectors.", "The remaining notes are on the crystal's structure and ground state.", "At its size, the gap in r²SCAN+rVV10 is typically 20 to 40% too narrow, by our tests, and can be under half the real one."]}, "run_times": {"this_property": ["Drawing of randomly displaced supercells: 1 s on 4 vCPUs (AMD EPYC).", "r²SCAN+rVV10 single point, 94 runs: from 5 s (24 atoms, 12 k-points) to 29 s (30 atoms, 36 k-points) on 16 vCPUs, summing to 20 min.", "r²SCAN+rVV10 single point, 34 runs: from 15 s (24 atoms, 2×2×2 k-mesh) to 32 s (18 atoms, 18 k-points) on 4 vCPUs (Intel Xeon), summing to 12 min.", "r²SCAN DFPT permittivity and Born charges with their ground state (6 atoms, 243 k-points, further k-points of its own for the field's response): 44 s on 16 vCPUs (Intel Xeon).", "phono3py and FourPhonon, phonon Boltzmann transport with three-phonon scattering and randomly sampled four-phonon processes, after a fit of force constants to given forces (6 atoms, 2,023 three-phonon q-points): 3.0 min on 16 vCPUs (AMD EPYC).", "Together these used 7.2 vCPU-hours."]}}